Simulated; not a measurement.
{"formula": "SrCu2Au3", "space_group": "P6/mmm", "property": "optical response and colour of a metal", "method": {"name": "r²SCAN", "program": "dft", "known_error": "In our tests on 21 metals, its reflectance near 633 nm missed the measured one by 4 percentage points in the median, but by 19 to 28 in copper, TiN and AuAl₂, and in an earlier test by 38 in VN."}, "notes": ["The spectrum is that of independent particles, without local fields or spin–orbit coupling. The free electrons' damping isn't calculated, but taken as 0.1 eV. The transitions between bands are smeared by 0.1 eV, and their lifetimes, which would smooth peaks and dips, are left out.", "A reflectance is a flat surface's at normal incidence, and the colour is that of its mirror reflection in daylight. They and ε are means over polarisations. The film is free-standing and has that mean ε, and the sunlight is AM1.5G. The sphere is far smaller than the wavelength, and a value for a range is a mean over photon energy.", "r²SCAN puts the filled d bands of Cu and Au too high, so any transitions from them begin too low, in a true metal by some tenths of an eV.", "The lowest plasmon is taken as the first energy at which ε₁ rises through zero with an ε₂ under 2, or under 5 if that zero is sharp."], "values": {"unscreened_plasma_energy_of_free_electrons_eV": 6.1, "least_unscreened_plasma_energy_over_polarisations_eV": 5.56, "polarisation_of_plasmon_and_onset": "along c", "lowest_plasmon_eV": null, "interband_onset_eV": null, "reflectance_percent": {"450 nm": 50, "550 nm": 55, "633 nm": 69, "650 nm": 73}, "permittivity_at_633_nm": {"ε1": -9.1, "ε2": 7.6}, "interband_ε2": {"0.5 eV": 71, "0.75 eV": 27, "1 eV": 18, "1.25 eV": 13, "1.5 eV": 12, "2 eV": 7.1, "3 eV": 7.7, "5 eV": 3.9}, "plasmonic_quality_−ε1/ε2_at_633_nm": 1.2, "colour_CIELAB": {"L*": 80, "a*": 5, "b*": 6, "C*": 8}, "sunlight_absorbed_by_an_opaque_piece_percent": 30, "daylight_through_a_10_nm_film_percent": 43, "width_of_hyperbolic_range_eV": 0.0, "absorption_of_a_small_sphere_in_water_um2_per_um3": {"400 to 700 nm": 29, "700 to 1350 nm": 4.3}, "mean_interband_ε2_from_800_to_2500_nm": 23}, "structure": {"cell": {"a": 5.672, "c": 4.115}, "sites": [["Sr", "1a", 0, 0, 0], ["Cu", "2c", "1/3", "2/3", 0], ["Au", "3g", 0.5, 0, 0.5]], "relaxed_in": "r²SCAN", "starting_structure": "a calculated one from the Open Quantum Materials Database"}, "ground_state": {"method": "r²SCAN", "program": "dft", "energy_above_hull_meV_per_atom": 46, "magnetic_order": "none"}, "notes_on_the_results": {"notes": ["The free electrons' plasma energy is 6.10 eV (5.6 across c and 7.0 along c). The plasmon is given for light polarised along c, where the crystal conducts best. That polarisation's ε₁ first rises through zero at 4.80 eV, but with an ε₂ of 2.5 that is too damped to count as a plasmon. With such a loss a zero counts only if its width is under a fifth of its energy, and this one's width is 1.05 eV. That polarisation has no plasmon up to 23 eV.", "For light polarised along c, the ε₂ of the transitions between bands is already over 1 at 0.3 eV, the lowest energy that is looked at, so no onset is given.", "At 633 nm, depending on the polarisation, it reflects 68% across c and 71% along c, a contrast of 3 points.", "The absorption of a small sphere of it in water has no strong, clear peak between 0.5 and 5 eV, but rises to 80 μm² per μm³ by 5 eV. The sphere's plasmon needs ε₁ near −3.5 and a small ε₂.", "From 4.80 eV to 5.96 eV, ε₁ is negative for one polarisation and positive for another, and that is the widest of several such stretches. But to count as hyperbolic it has to be larger in size than ε₂ in both, and no such range is 0.05 eV wide. Within that stretch it comes nearest at 4.96 eV, where ε is −0.78 + 4.4i across c and 0.53 + 3.0i along c."]}, "run_times": {"this_property": ["r²SCAN single point with independent-particle optics (6 atoms, 704 k-points, 93 bands, k·p interpolation between the k-points): 72 s on 4 vCPUs (Intel Xeon)."]}}